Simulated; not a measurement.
{"formula": "NiFe2(PO4)2", "space_group": "P2_1/c", "property": "Raman spectrum", "method": {"name": "harmonic modes at Γ, from force constants by displacements in r²SCAN+U", "program": "The DFT code, with our own scripts for the modes and their symmetries", "known_error": "In our tests on 11 magnets with a gap, ten of them with a U, half of 62 measured Raman lines were met within 1.2%, and nine in ten within 3.8%."}, "notes": ["Only a few kinds of bond are examined in naming a mode's motion, so it may also stretch others.", "The magnetic order has less symmetry than the atoms, and the modes are averaged over its domains, so any splitting that it causes is left out.", "Scattering by magnons is left out.", "The remaining notes are on the crystal's structure and ground state.", "In our tests on oxides, the gap in r²SCAN with a U missed measured ones by 0.5 eV on average, and was about as often too wide as too narrow.", "r²SCAN+U can choose the wrong magnetic order, or give one to a crystal that really has none."], "caution": "The crystal's structure or ground state is in some doubt; see the notes after the results.", "structure": {"cell": {"a": 6.035, "b": 4.713, "c": 10.406, "beta": 90.81}, "sites": [["Ni", "2a", 0, 0, 0], ["Fe", "4e", 0.2637, 0.0241, 0.718], ["P", "4e", 0.2375, 0.5746, 0.9027], ["O", "4e", 0.0272, 0.7264, 0.8413], ["O", "4e", 0.2202, 0.2485, 0.399], ["O", "4e", 0.2442, 0.6949, 0.0402], ["O", "4e", 0.4289, 0.6829, 0.8204]], "relaxed_in": "r²SCAN+U (U = 2.4 eV on Ni and 2.5 eV on Fe)", "starting_structure": "a calculated one from the Materials Project"}, "values": {"lines_allowed_by_symmetry": 36, "strongest_line_cm-1": null, "strongest_line_percent_of_area": null, "strongest_line_efficiency_1e-9_per_cm_per_sr": null, "total_efficiency_1e-9_per_cm_per_sr": null, "lines": [{"frequency_cm-1": 106, "symmetry": "Bg", "kinetic_energy_and_motion": "Fe 54%, O 34%"}, {"frequency_cm-1": 109, "symmetry": "Ag", "kinetic_energy_and_motion": "O 48%, Fe 36%, P 16%"}, {"frequency_cm-1": 119, "symmetry": "Ag", "kinetic_energy_and_motion": "Fe 60%, O 31%"}, {"frequency_cm-1": 148, "symmetry": "Bg", "kinetic_energy_and_motion": "Fe 69%, O 24%"}, {"frequency_cm-1": 168, "symmetry": "Ag", "kinetic_energy_and_motion": "Fe 71%, O 19%"}, {"frequency_cm-1": 169, "symmetry": "Bg", "kinetic_energy_and_motion": "O 50%, Fe 31%, P 19%; shifts PO₄ groups"}, {"frequency_cm-1": 189, "symmetry": "Bg", "kinetic_energy_and_motion": "O 74%, Fe 19%; turns PO₄ groups"}, {"frequency_cm-1": 189, "symmetry": "Ag", "kinetic_energy_and_motion": "O 55%, Fe 42%"}, {"frequency_cm-1": 217, "symmetry": "Ag", "kinetic_energy_and_motion": "O 69%, P 16%"}, {"frequency_cm-1": 237, "symmetry": "Bg", "kinetic_energy_and_motion": "O 42%, Fe 40%, P 18%"}, {"frequency_cm-1": 239, "symmetry": "Ag", "kinetic_energy_and_motion": "O 61%, Fe 21%, P 18%"}, {"frequency_cm-1": 256, "symmetry": "Bg", "kinetic_energy_and_motion": "O 64%, Fe 24%"}, {"frequency_cm-1": 276, "symmetry": "Ag", "kinetic_energy_and_motion": "O 79%"}, {"frequency_cm-1": 295, "symmetry": "Ag", "kinetic_energy_and_motion": "O 81%; turns PO₄ groups"}, {"frequency_cm-1": 297, "symmetry": "Bg", "kinetic_energy_and_motion": "O 57%, Fe 23%, P 21%; shifts PO₄ groups"}, {"frequency_cm-1": 305, "symmetry": "Ag", "kinetic_energy_and_motion": "O 54%, Fe 28%, P 18%; shifts PO₄ groups"}, {"frequency_cm-1": 320, "symmetry": "Bg", "kinetic_energy_and_motion": "O 73%, Fe 17%; turns PO₄ groups"}, {"frequency_cm-1": 344, "symmetry": "Bg", "kinetic_energy_and_motion": "O 76%, Fe 15%; stretches Fe–O"}, {"frequency_cm-1": 398, "symmetry": "Ag", "kinetic_energy_and_motion": "O 94%; bends PO₄ groups"}, {"frequency_cm-1": 402, "symmetry": "Bg", "kinetic_energy_and_motion": "O 96%; bends PO₄ groups"}, {"frequency_cm-1": 468, "symmetry": "Ag", "kinetic_energy_and_motion": "O 98%; bends PO₄ groups"}, {"frequency_cm-1": 488, "symmetry": "Bg", "kinetic_energy_and_motion": "O 96%; bends PO₄ groups"}, {"frequency_cm-1": 543, "symmetry": "Ag", "kinetic_energy_and_motion": "O 80%, P 19%; bends PO₄ groups"}, {"frequency_cm-1": 551, "symmetry": "Bg", "kinetic_energy_and_motion": "O 80%, P 19%; bends PO₄ groups"}, {"frequency_cm-1": 596, "symmetry": "Ag", "kinetic_energy_and_motion": "O 81%, P 19%; bends PO₄ groups"}, {"frequency_cm-1": 613, "symmetry": "Bg", "kinetic_energy_and_motion": "O 82%, P 16%; bends PO₄ groups"}, {"frequency_cm-1": 625, "symmetry": "Ag", "kinetic_energy_and_motion": "O 76%, P 23%; bends PO₄ groups"}, {"frequency_cm-1": 633, "symmetry": "Bg", "kinetic_energy_and_motion": "O 77%, P 22%; bends PO₄ groups"}, {"frequency_cm-1": 886, "symmetry": "Bg", "kinetic_energy_and_motion": "O 68%, P 32%; stretches P–O antisymmetrically"}, {"frequency_cm-1": 902, "symmetry": "Ag", "kinetic_energy_and_motion": "O 73%, P 27%; stretches P–O"}, {"frequency_cm-1": 959, "symmetry": "Bg", "kinetic_energy_and_motion": "O 91%; stretches P–O"}, {"frequency_cm-1": 965, "symmetry": "Ag", "kinetic_energy_and_motion": "O 84%, P 16%; stretches P–O"}, {"frequency_cm-1": 1049, "symmetry": "Ag", "kinetic_energy_and_motion": "O 58%, P 42%; stretches P–O antisymmetrically"}, {"frequency_cm-1": 1053, "symmetry": "Bg", "kinetic_energy_and_motion": "O 56%, P 44%; stretches P–O antisymmetrically"}, {"frequency_cm-1": 1071, "symmetry": "Bg", "kinetic_energy_and_motion": "O 59%, P 41%; stretches P–O antisymmetrically"}, {"frequency_cm-1": 1074, "symmetry": "Ag", "kinetic_energy_and_motion": "O 58%, P 42%; stretches P–O antisymmetrically"}], "optical_modes_by_where_symmetry_allows_them": {"Raman": "18Ag + 18Bg", "infrared": "20Au + 19Bu"}}, "ground_state": {"method": "r²SCAN+U", "program": "dft", "energy_above_hull_meV_per_atom": 0, "magnetic_order": "ferrimagnetic", "kind_of_order_is_decided_in_this_method": false}, "notes_on_the_results": {"notes": ["The lines' areas aren't calculated. The DFT code gives a magnet's only in a GGA, and in PBEsol without a U this one has no gap, or almost none.", "A separate calculation of its harmonic spectrum, by frozen waves, found no imaginary mode at its own wavevectors.", "The remaining notes are on the crystal's structure and ground state.", "The magnetic order is undecided, since the lowest states are too close to rank with confidence."]}, "run_times": {"this_property": ["r²SCAN+U finite-difference Γ-point phonons with their ground state (26 atoms, 48 k-points, spin-polarised): 76 min on 16 vCPUs (AMD EPYC).", "PBEsol single point (26 atoms, 36 k-points, spin-polarised): 19 s on 4 vCPUs (AMD EPYC).", "Together these used 20 vCPU-hours."]}}